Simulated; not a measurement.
{"formula": "WCrB", "space_group": "Pmma", "property": "plasma frequency and Fermi velocity", "method": {"name": "r²SCAN", "program": "The DFT code and BoltzTraP2 26.3.1", "known_error": "In our tests on 28 metals, its plasma frequencies missed the measured ones by 13% in the median and were mostly too high, most of all in the magnets Fe and FeSn, at 1.7 and 2.6 times the measured."}, "notes": ["BoltzTraP2 interpolated the bands from 1240 irreducible k-points. The sums over the Fermi surface are at 300 K, without spin–orbit coupling. The plasma frequency is Drude's, unscreened. All electrons are taken to have one mean free path λ, which isn't calculated. Correlations that make electrons heavier are left out.", "These are the figures of the magnetic order that is given, and can change much with that order.", "The remaining notes are on the crystal's structure and ground state.", "r²SCAN puts the magnetic metals Cr, Fe and Co too low in energy beside many of their compounds, so one that has been made can seem unstable, most of all where that element is among its competing phases.", "r²SCAN can give a metal moments that are too large, or that the real one lacks, and can choose the wrong order."], "caution": "The crystal's structure or ground state is in some doubt; see the notes after the results.", "values": {"plasma_frequency_eV": 2.6, "rms_fermi_velocity_1e5_m_per_s": 2.64, "resistivity_times_mean_free_path_1e-16_ohm_m2": 21.4, "lowest_plasma_frequency_eV": 2.04, "highest_plasma_frequency_eV": 3.04, "resistivity_times_mean_free_path_along_best_axis_1e-16_ohm_m2": 16.9, "resistivity_times_mean_free_path_along_worst_axis_1e-16_ohm_m2": 29.2, "spin_polarisation_of_current_percent": 6}, "structure": {"cell": {"a": 10.388, "b": 3.05, "c": 6.081}, "sites": [["W", "2e", 0.25, 0, 0.1516], ["W", "4i", 0.048, 0, 0.7689], ["Cr", "2f", 0.25, 0.5, 0.8023], ["Cr", "4j", 0.1222, 0.5, 0.4298], ["B", "2e", 0.25, 0, 0.5554], ["B", "4j", 0.0888, 0.5, 0.0548]], "relaxed_in": "r²SCAN", "starting_structure": "a calculated one from the Alexandria database"}, "ground_state": {"method": "r²SCAN", "program": "dft", "energy_above_hull_meV_per_atom": 29, "magnetic_order": "ferromagnetic", "kind_of_order_is_decided_in_this_method": false}, "notes_on_the_results": {"notes": ["The plasma frequency is 3.04 eV along b, 2.62 along c and 2.04 along a, with a root mean square of 2.60.", "The resistivity times λ is 16.9 × 10⁻¹⁶ Ω m² along b, 21.4 along c and 29.2 along a, with a harmonic mean of 21.4.", "The mean plasma frequency is 1.90 eV for the majority spin and 1.78 eV for the minority spin, which add in squares. In these sums the two spins have 0.14 and 0.26 states per eV and atom, with root-mean-square velocities of 3.29 and 2.23 × 10⁵ m/s. With one relaxation time, the current's spin polarisation is 6%, in favour of the majority spin.", "The remaining notes are on the crystal's structure and ground state.", "Another structure of this formula, one from Alexandria in space group Pnma, lies 13 meV per atom below the crystal.", "The magnetic order is undecided, since the lowest states are too close to rank with confidence."]}, "run_times": {"this_property": ["r²SCAN single point with band energies, 9 runs (18 atoms, 432 k-points, spin-polarised): from 17 s (bands at 84 k-points) to 79 s (bands at 486 k-points) on 16 vCPUs, summing to 7.3 min.", "BoltzTraP2, band interpolation and Boltzmann transport, 4 runs (18 atoms): from 4 s (19 bands, 84 irreducible k-points) to 10 s (20 bands, 1,240 irreducible k-points) on 4 vCPUs (AMD EPYC), summing to 24 s.", "Together these used 2.0 vCPU-hours."]}}